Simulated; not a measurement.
{"formula": "TbB6", "space_group": "Pm-3m", "property": "surface energy and work function", "of": {"face": "(1 0 0)", "termination": "half a plane of Tb, with B at 0.81 Å beneath it as cut"}, "method": {"name": "r²SCAN on a slab", "program": "our DFT code"}, "notes": ["The cut leaves half of one plane on each side, and a face that ends in a whole plane can have very different values.", "The cut breaks 71.8 Tb–B (3.00 Å) and 6.0 B–B (1.63 Å) bonds per nm², for the two new faces together.", "The slab is bare and stoichiometric. A learned potential (PET-OMat) chose its cut and starting positions, from which r²SCAN relaxed it.", "The remaining notes are on the crystal's structure and ground state.", "Tb is calculated as trivalent, with its 4f electrons held in the core, so their moment and levels are left out. Its PAW file is pslibrary's, regenerated with an added f projector that was set by agreement with VASP."], "caution": "Some of these results are doubtful; see the notes after them.", "values": {"surface_energy_J_per_m2": null, "work_function_eV": null}, "structure": {"cell": {"a": 4.089}, "sites": [["Tb", "1a", 0, 0, 0], ["B", "6f", 0.1989, 0.5, 0.5]], "relaxed_in": "r²SCAN", "starting_structure": "a calculated one from the Materials Project", "slab": {"atoms": 56, "thickness_A": 16.4, "surface_cell": {"a": 4.09, "b": 8.18, "gamma": 90.0}}}, "ground_state": {"method": "r²SCAN", "program": "our DFT code", "energy_above_hull_meV_per_atom": 5, "magnetic_order_without_4f_moments": "none"}, "notes_on_the_results": {"notes": ["More than 3.5 Å below the face, neighbouring atoms move 0.5 Å against each other as the slab relaxes, so it may no longer be a piece of this crystal. So its figures are unreliable, and none is given as a value."], "on_the_method": {"known_error": "None applies, since it gives no value."}}, "run_times": {"this_property": ["The learned potential PET-OMat, first guess at the structure, which DFT may not use (7 atoms): 7 s on 4 vCPUs (AMD EPYC).", "The learned potential PET-OMat, screening and relaxations of candidate slabs, 3 runs (at most 112 atoms): from 67 s (1 face) to 6.9 min (7 faces) on 16 vCPUs, summing to 9.7 min.", "Our DFT code, r²SCAN relaxation in a fixed cell, 3 runs (cell with vacuum): from 7 s (35 atoms, 49 k-points, 5 steps) to 38 s (56 atoms, 45 k-points, 6 steps) on 16 vCPUs (AMD EPYC), summing to 72 s.", "Our DFT code, r²SCAN single point, 5 runs: from 15 s (35 atoms, 100 k-points, cell with vacuum) to 41 s (56 atoms, 98 k-points, cell with vacuum) on 16 vCPUs (AMD EPYC), summing to 2.0 min.", "Our DFT code, r²SCAN single point (7 atoms, 2,800 k-points): 26 s on 4 vCPUs (AMD EPYC).", "Together these used 3.5 vCPU-hours.", "These runs were for 3 cuts of its faces together."]}}